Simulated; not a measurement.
{"conductor": "Al3Sc (L12)", "space_group": "Pm-3m (221)", "shape": "a free-standing (110) film with both faces ending in Al", "atoms_in_the_bare_cut's_repeat": "Al8Sc2", "cover_on_the_upper_face": "N", "nominal_thickness_nm_at_r²SCAN's_lattice": 0.72, "series": ["The (110) films of Al3Sc (L12) with both faces ending in Al, with N on the upper face", "Covers on the 0.72 nm (110) film of Al3Sc (L12) with both faces ending in Al"], "about": "The ballistic conductance counts the channels that are open along the current, with the atoms at rest. It's the most that this perfect periodic structure could pass, with ideal contacts, and isn't a resistivity: a real line conducts far less once it's longer than a mean free path, and roughness can scatter its surface's states most.", "method": "Plane-wave PAW DFT in VASP, in r²SCAN, PBEsol and RPBE, at 450 eV, with the datasets N, Al and Sc_sv, about 13 Å of vacuum and no dipole correction. The structure is r²SCAN's, and in PBEsol and RPBE it's scaled evenly to that method's own bulk volume, without being relaxed again. The self-consistent run, which gives the work function, has a Gaussian smearing of 0.06 eV, and k-points that span 60 Å or more. In its fixed potential we took the bands and their slopes at 680 k-points in r²SCAN, on a mesh that is 3 times as fine near the Fermi level. Our own script then continued each level linearly across its cell of that mesh, found the chemical potential at 300 K, and averaged the number of open channels over the electrons' energies. The bulk's values are calculated likewise, along the same direction. The nominal thickness is that of a layer that holds the conductor's atoms at the bulk's mean volume for an atom. The adsorption energy is over the bare film and half of a molecule of N2, at 0 K and with no zero-point energy, so a negative one binds. 1 fΩ m² is 10⁻¹⁵ Ω m², and one quantum is 77.5 µS.", "structure_found_by": "It's a flat cut through the crystal. It keeps r²SCAN's bulk lattice along its plane, in the shortest repeat. PBEsol relaxed all its atoms, both as cut and from a shaken start with no symmetry. The shaken one ended no lower, to within 5 meV, so r²SCAN then relaxed the other. Longer repeats and other packings weren't searched, so it needn't be the lowest form, and a real film might reconstruct or break up. One N atom in each repeat was then set on the upper face at 6 places in turn, and the whole film was shaken and relaxed in PBEsol. Those ended up to 0.43 eV apart, and r²SCAN relaxed the lowest, in any symmetry that it nearly had and that cost it no energy. It did the same for the next that was over 0.02 eV higher, and this is the lower of the two. Other coverages, other orders and starts beneath the face weren't tried. The cover has one atom in each repeat of the bare film, or 4.2 per nm². It's perfectly ordered, so it changes the bands but scatters nothing. Its atoms lie 4.1 Å apart, in rows that are 5.8 Å apart and run at 0° to [001] and 90° to [1-10]. r²SCAN's relaxation has 0.1 eV of smearing, and k-points that span 40 Å or more. With those it also tried a start with parallel moments and one with mixed signs. No moment of 0.1 μB stayed that lowers the cell by 3 meV, so the final runs start with no spin.", "tests": "Our sums gave free electrons' exact conductance within 1% in one, two and three dimensions, but they can miscount at a node or a small gap, usually upwards, unless the mesh there is very fine. Several metals' bulk conductances are within about 1% of those that a second code, our DFT code, gave by another method, and CoSi's and CuAl2's within 3%. A finer mesh moved most tested bulks' by at most about 1%. In seven films, of Cu, Ru, Mo, NiAl, MoP, CoSi and NbAs, a cutoff of 600 eV, 5 Å more vacuum, denser k-points or a finer mesh for the bands moved r²SCAN's conductance by at most 1.1%, its excess energy by 0.4% and its work function by 0.03 eV (0.7%). ", "lab_check": "The conductance hasn't been checked against measurements. The work functions missed our check, on 24 clean faces of ten elements, in films of 1.5 nm or more, against Derry, Kern and Worth's recommended values (as arXiv:1902.07811 quotes them). On average r²SCAN's were 0.28 eV (5.9%) off, PBEsol's 0.20 eV (4.2%) and RPBE's 0.41 eV (8.7%), mostly too low, where our mark was 5%. Their changes between faces were 38 to 43% off, against a mark of 35%, though about 89% had the right sign.", "results": {"r²SCAN": {"ballistic_conductance_along": {"[001]": {"in_quanta_of_2e2_over_h_per_nm_of_width": 4.09, "per_area_of_the_cross_section_per_fOhm_m2": 0.439, "the_bulk's_per_fOhm_m2": 0.581, "over_the_bulk's": 0.756, "over_the_bare_film's": 0.568, "quanta_with_the_chemical_potential_shifted_by_eV": {"-0.2": 5.63, "-0.1": 5.14, "+0.1": 3.58, "+0.2": 3.54}, "conductivity_over_the_bulk's_if_all_states_had_one_lifetime": 0.411}, "[1-10]": {"in_quanta_of_2e2_over_h_per_nm_of_width": 3.92, "per_area_of_the_cross_section_per_fOhm_m2": 0.421, "the_bulk's_per_fOhm_m2": 0.571, "over_the_bulk's": 0.736, "over_the_bare_film's": 0.633, "quanta_with_the_chemical_potential_shifted_by_eV": {"-0.2": 2.99, "-0.1": 3.71, "+0.1": 3.39, "+0.2": 3.14}, "conductivity_over_the_bulk's_if_all_states_had_one_lifetime": 0.382}}, "density_of_states_at_the_chemical_potential_per_eV_and_atom_of_the_conductor": 0.581, "the_bulk's_density_of_states": 0.291, "mean_of_the_two_faces'_work_functions_eV": 4.25, "adsorption_energy_eV_per_atom": -1.54}, "PBEsol": {"lengths_scaled_by": 0.9967, "ballistic_conductance_along": {"[001]": {"in_quanta_of_2e2_over_h_per_nm_of_width": 4.57, "per_area_of_the_cross_section_per_fOhm_m2": 0.492, "the_bulk's_per_fOhm_m2": 0.584, "over_the_bulk's": 0.841, "over_the_bare_film's": 0.61, "quanta_with_the_chemical_potential_shifted_by_eV": {"-0.2": 5.72, "-0.1": 5.3, "+0.1": 3.66, "+0.2": 3.51}, "conductivity_over_the_bulk's_if_all_states_had_one_lifetime": 0.431}, "[1-10]": {"in_quanta_of_2e2_over_h_per_nm_of_width": 3.78, "per_area_of_the_cross_section_per_fOhm_m2": 0.406, "the_bulk's_per_fOhm_m2": 0.576, "over_the_bulk's": 0.705, "over_the_bare_film's": 0.605, "quanta_with_the_chemical_potential_shifted_by_eV": {"-0.2": 3.13, "-0.1": 3.77, "+0.1": 3.18, "+0.2": 3.07}, "conductivity_over_the_bulk's_if_all_states_had_one_lifetime": 0.344}}, "density_of_states_at_the_chemical_potential_per_eV_and_atom_of_the_conductor": 0.649, "the_bulk's_density_of_states": 0.31, "mean_of_the_two_faces'_work_functions_eV": 4.24, "adsorption_energy_eV_per_atom": -1.32}, "RPBE": {"lengths_scaled_by": 1.0122, "ballistic_conductance_along": {"[001]": {"in_quanta_of_2e2_over_h_per_nm_of_width": 4.21, "per_area_of_the_cross_section_per_fOhm_m2": 0.446, "the_bulk's_per_fOhm_m2": 0.574, "over_the_bulk's": 0.777, "over_the_bare_film's": 0.588, "quanta_with_the_chemical_potential_shifted_by_eV": {"-0.2": 5.55, "-0.1": 5.04, "+0.1": 3.54, "+0.2": 3.35}, "conductivity_over_the_bulk's_if_all_states_had_one_lifetime": 0.416}, "[1-10]": {"in_quanta_of_2e2_over_h_per_nm_of_width": 3.86, "per_area_of_the_cross_section_per_fOhm_m2": 0.409, "the_bulk's_per_fOhm_m2": 0.562, "over_the_bulk's": 0.728, "over_the_bare_film's": 0.612, "quanta_with_the_chemical_potential_shifted_by_eV": {"-0.2": 2.97, "-0.1": 3.65, "+0.1": 3.23, "+0.2": 3.06}, "conductivity_over_the_bulk's_if_all_states_had_one_lifetime": 0.364}}, "density_of_states_at_the_chemical_potential_per_eV_and_atom_of_the_conductor": 0.649, "the_bulk's_density_of_states": 0.328, "mean_of_the_two_faces'_work_functions_eV": 4.1, "adsorption_energy_eV_per_atom": -1.04}}, "agreement_on_the_conductance_per_area": {"[001]": {"range_across_methods_as_percent_of_their_mean": 11, "it_is": "below the bulk's in every method"}, "[1-10]": {"range_across_methods_as_percent_of_their_mean": 3, "it_is": "below the bulk's in every method"}}, "inside_the_film": {"about": "In r²SCAN. The shares of the conductance along [001] weigh each state by its projections on the atoms' spheres, which favour d orbitals.", "layers": 5, "spacings_of_the_top_layers_in_the_bulk_and_here_A": [[1.445, 1.33], [1.445, 1.582], [1.445, 1.531]], "the_cover": {"atoms_per_nm2": 4.2, "height_over_the_conductor's_highest_atom_A": 0.28, "bonds_within_1.25_times_its_shortest_A": {"Al": [1.75, 1.75]}, "percent_of_the_conductance": 6.2}, "percent_of_the_conductance_by_layer_from_the_top": [["Al2", 7.8], ["AlSc", 25.8], ["Al2", 7.6], ["AlSc", 40.3], ["Al2", 12.3]]}, "structure_in_r²SCAN": {"repeat_A": [[4.0866, 0.0, 0.0], [0.0, 5.7793, 0.0]], "currents'_directions": {"[001]": [1.0, 0.0, 0.0], "[1-10]": [0.0, 1.0, 0.0]}, "atoms_A": [["Al", 2.208, 1.335, 7.561], ["Al", 2.208, -1.33, 7.561], ["Al", 4.25, 0.002, 8.814], ["Sc", 4.252, 2.892, 8.886], ["Al", 2.208, -1.422, 10.381], ["Al", 2.208, 1.426, 10.381], ["Al", 4.242, 2.892, 11.855], ["Sc", 4.201, 0.002, 12.069], ["Al", 2.195, 1.689, 13.292], ["Al", 2.195, -1.684, 13.292], ["N", -1.504, 0.002, 13.569]]}, "run_times": ["r²SCAN relaxation of a bulk crystal, in VASP, 3 runs (1 to 4 atoms): 12 to 28 s each on 16 vCPUs (AMD EPYC).", "r²SCAN bands of a bulk crystal, in VASP (4 atoms): 249 s on 32 vCPUs (Intel Xeon).", "PBEsol relaxation of a bulk crystal, in VASP, 4 runs (1 to 4 atoms): 6 to 19 s each on 16 vCPUs (AMD EPYC).", "PBEsol bands of a bulk crystal, in VASP (4 atoms): 132 s on 32 vCPUs (AMD EPYC).", "RPBE relaxation of a bulk crystal, in VASP, 4 runs (1 to 4 atoms): 6 to 17 s each on 16 vCPUs (AMD EPYC).", "RPBE bands of a bulk crystal, in VASP (4 atoms): 50 s on 32 vCPUs (AMD EPYC).", "PBEsol relaxation of a film, in VASP, 10 runs (10 to 11 atoms): 37 to 957 s each on 16 vCPUs (AMD EPYC, Intel Xeon).", "r²SCAN relaxation of a film, in VASP, 3 runs (10 to 11 atoms): 241 to 865 s each on 16 vCPUs (AMD EPYC, Intel Xeon).", "r²SCAN single point of a film, in VASP, 7 runs (10 to 11 atoms): 220 to 1,196 s each on 16 vCPUs (AMD EPYC, Intel Xeon).", "r²SCAN bands of a film, in VASP, 2 runs (10 to 11 atoms): 2,727 to 4,202 s each on 16 vCPUs (AMD EPYC).", "r²SCAN single point of a bulk crystal, in VASP, 2 runs (1 to 4 atoms): 20 to 176 s each on 16 vCPUs (AMD EPYC, Intel Xeon).", "PBEsol bands of a film, in VASP, 2 runs (10 to 11 atoms): 1,342 to 1,897 s each on 16 vCPUs (AMD EPYC, Intel Xeon).", "PBEsol single point of a bulk crystal, in VASP, 2 runs (1 to 4 atoms): 5 to 38 s each on 16 vCPUs (AMD EPYC, Intel Xeon).", "RPBE bands of a film, in VASP, 2 runs (10 to 11 atoms): 1,387 to 1,921 s each on 16 vCPUs (AMD EPYC).", "RPBE single point of a bulk crystal, in VASP, 2 runs (1 to 4 atoms): 37 to 131 s each on 16 vCPUs (AMD EPYC).", "PBEsol relaxation of a film, in VASP, which ended unfinished (11 atoms): 1,312 s on 16 vCPUs (Intel Xeon).", "r²SCAN relaxation of a molecule, in VASP, 2 runs (2 atoms): 21 to 35 s each on 16 vCPUs (AMD EPYC).", "r²SCAN single point of a molecule, in VASP (2 atoms): 20 s on 16 vCPUs (AMD EPYC).", "PBEsol single point of a film, in VASP (10 atoms): 132 s on 16 vCPUs (AMD EPYC).", "PBEsol relaxation of a molecule, in VASP, 2 runs (2 atoms): 8 to 25 s each on 16 vCPUs (AMD EPYC, Intel Xeon).", "PBEsol single point of a molecule, in VASP (2 atoms): 11 s on 16 vCPUs (AMD EPYC).", "RPBE single point of a film, in VASP (10 atoms): 120 s on 16 vCPUs (AMD EPYC).", "RPBE relaxation of a molecule, in VASP, 2 runs (2 atoms): 7 to 18 s each on 16 vCPUs (AMD EPYC, Intel Xeon).", "RPBE single point of a molecule, in VASP (2 atoms): 19 s on 16 vCPUs (AMD EPYC)."]}